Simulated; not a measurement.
{"material": "amorphous Al₇₉Si₂₁ oxynitride with 16% N", "family": "amorphous high-κ oxides", "design": {"base": "Al", "second": "Si", "second_percent": 21, "third": null, "third_percent": 0, "fourth": null, "fourth_percent": 0, "nitrogen": 16}, "nominal_atomic_percent": {"Al": 31.78, "N": 9.56, "O": 50.21, "Si": 8.45}, "method": "One cell of this glass, which learned potentials quenched from the melt and DFT then relaxed. One cell's values scatter about the glass's. Springs kept the hot anions from pairing. So fast a quench leaves more disorder than a real glass has, and the composition may really crystallise or unmix. VASP then calculated the cells in r²SCAN+rVV10 at one k-point, without spin. A cell counts as relaxed if no force is over 0.15 eV/Å. A learned potential proposes how the ions follow a strain or a field, and directions in which it slides are pinned. That can leave one cell's modulus a fifth too high. The moduli are Voigt's averages, an upper bound. Neighbours are counted within 1.32 times the cation's usual distance to its three nearest anions, and their means are over the cations. The mean bond length averages each kind of bond's median. The formation energy is from the elements' crystals and molecules, whose runs had their own cutoff and k-meshes, with no correction. The electrons' responses are plain r²SCAN's. The spectrum is of independent electrons on a finer mesh, with the empty bands raised by HSE06's shift. Tauc's line is fitted where α is 30,000 to 200,000 per cm, and no gap is given where it ends well below the cells' lowest transitions. The index is at 633 nm, from ε∞ in a finite field, with that spectrum's dispersion.", "check_against_measurements": {"summary": "Against measurements on dense films and bulk glasses of oxides and oxynitrides, this method's mean error, and its root-mean-square error in a change, were: density 1% low and 5% (45 cases); Young's modulus 18% low and 21% (29 cases); index 1% high and 3% (34 cases); dielectric constant κ 3% low and 37% (76 cases); Tauc gap 13% low and 23% (31 cases, and 1 with no value). Over amorphous materials of all sorts, they were 1% high and 2% for 50 bond lengths, and 1% high and 13% for 53 coordination numbers. No formation energy or thermal conductivity was compared.", "properties": {"density": {"bar": "met", "least_change_taken_as_resolved": "12%"}, "Young's modulus": {"bar": "missed, with an error in a change of 21% (23% among films), against a bar of 11% and 64% for predicting no change", "least_change_taken_as_resolved": "26%"}, "refractive index": {"bar": "missed, with an error in a change of 4.1% among films, against a bar of 3.5% and 19% for predicting no change", "least_change_taken_as_resolved": "7%"}, "dielectric constant κ": {"bar": "missed, with an error in a change of 37% (45% among films), against a bar of 15% and 90% for predicting no change", "least_change_taken_as_resolved": "57%"}, "Tauc gap": {"bar": "missed, with an error in a change of 23%, against a bar of 9% and 39% for predicting no change", "least_change_taken_as_resolved": "26%"}, "mean bond length": {"bar": "missed, with an error in a change of 2.7% among films, against a bar of 2% and 22% for predicting no change", "least_change_taken_as_resolved": "4%"}, "mean coordination number": {"bar": "missed, with an error in a change of 13% (15% among films), against a bar of 10% and 69% for predicting no change", "least_change_taken_as_resolved": "17%"}}}, "atoms_in_the_cell": {"Al": 32, "N": 10, "O": 49, "Si": 8}, "density_g_per_cm3": 3.024, "youngs_modulus_gpa": 164.672, "mean_coordination": 4.5, "mean_bond_length_angstrom": 1.81, "formation_energy_ev_per_atom": -2.801, "bulk_modulus_gpa": 119.56, "shear_modulus_gpa": 64.809, "failures": [], "structure_from_the_learned_potential": {"cubic_cell_side_angstrom": 10.344, "positions_angstrom": {"Al": [[8.403, 4.207, 6.356], [0.805, 2.867, 1.887], [2.683, 4.328, 4.233], [7.202, 2.787, 8.375], [6.075, 5.083, 1.594], [1.27, 5.952, 9.786], [6.58, 1.655, 2.995], [3.461, 9.626, 6.307], [1.376, 8.214, 1.233], [1.62, 3.292, 9.237], [6.13, 0.39, 6.271], [2.392, 7.5, 4.071], [5.982, 5.874, 7.294], [9.316, 9.668, 5.723], [7.88, 8.459, 7.835], [3.06, 9.417, 9.221], [0.755, 7.903, 7.929], [5.232, 7.755, 5.364], [4.471, 1.709, 8.211], [4.212, 4.104, 9.728], [2.241, 0.112, 2.776], [6.148, 8.032, 1.993], [6.656, 2.405, 0.436], [0.449, 0.573, 10.236], [9.19, 0.753, 2.689], [3.266, 7.117, 7.703], [8.988, 7.528, 0.296], [1.006, 1.559, 4.595], [7.336, 6.208, 4.314], [8.254, 3.865, 3.059], [2.906, 5.22, 1.657], [7.708, 10.098, 0.454]], "N": [[5.733, 6.722, 0.84], [9.957, 5.22, 6.328], [3.85, 1.07, 6.526], [9.566, 8.061, 6.857], [2.374, 8.833, 7.587], [4.177, 0.429, 9.505], [0.695, 1.227, 2.817], [8.983, 7.01, 4.258], [0.049, 0.787, 5.91], [9.617, 3.858, 1.781]], "O": [[5.64, 1.143, 4.523], [7.284, 5.533, 2.718], [5.274, 9.195, 6.453], [4.036, 3.229, 4.515], [3.028, 5.968, 3.389], [1.639, 9.537, 0.039], [7.487, 0.412, 2.16], [10.295, 0.827, 8.598], [1.035, 3.282, 4.867], [3.569, 8.479, 4.905], [3.578, 10.162, 1.765], [5.872, 9.4, 0.835], [4.903, 5.548, 8.859], [7.018, 4.435, 7.437], [6.15, 1.726, 7.394], [0.9, 3.041, 7.466], [1.19, 2.165, 0.219], [8.049, 3.433, 9.899], [2.121, 3.86, 2.517], [5.372, 1.569, 1.474], [8.223, 8.788, 9.584], [2.397, 4.933, 5.918], [5.628, 3.04, 9.461], [6.809, 3.329, 1.985], [8.304, 2.099, 3.638], [2.482, 4.621, 10.164], [9.275, 9.562, 3.837], [5.972, 7.649, 3.719], [1.771, 6.342, 8.133], [0.149, 4.526, 9.59], [4.035, 7.847, 9.251], [10.128, 7.751, 1.779], [6.741, 6.706, 5.895], [3.288, 2.998, 8.625], [8.489, 5.884, 0.213], [2.107, 6.678, 0.903], [1.114, 7.274, 5.215], [1.827, 8.721, 2.878], [4.477, 4.467, 1.179], [7.829, 4.437, 4.744], [9.497, 0.104, 0.941], [7.277, 1.103, 9.781], [7.722, 9.844, 6.566], [6.534, 7.296, 8.399], [2.772, 0.928, 4.266], [4.456, 6.588, 6.567], [7.916, 8.209, 1.87], [0.184, 7.451, 9.618], [8.732, 2.613, 7.221]], "Si": [[9.969, 6.807, 5.628], [9.157, 4.416, 0.25], [4.083, 1.714, 4.995], [10.132, 1.713, 7.285], [9.105, 8.11, 3.029], [4.724, 0.261, 0.742], [0.999, 4.249, 6.233], [5.395, 6.975, 9.612]]}}, "structure_relaxed_by_dft": {"cubic_cell_side_angstrom": 10.339, "positions_angstrom": {"Al": [[8.39, 4.201, 6.36], [0.806, 2.863, 1.886], [2.685, 4.33, 4.228], [7.201, 2.774, 8.378], [6.065, 5.083, 1.596], [1.269, 5.945, 9.786], [6.577, 1.646, 2.991], [3.462, 9.624, 6.302], [1.374, 8.204, 1.223], [1.617, 3.29, 9.231], [6.129, 0.39, 6.268], [2.394, 7.494, 4.066], [5.977, 5.869, 7.296], [9.311, 9.658, 5.718], [7.876, 8.456, 7.831], [3.055, 9.414, 9.21], [0.753, 7.907, 7.942], [5.232, 7.753, 5.363], [4.476, 1.72, 8.209], [4.202, 4.105, 9.714], [2.247, 0.104, 2.768], [6.144, 8.039, 1.993], [6.642, 2.415, 0.437], [0.449, 0.572, 10.231], [9.185, 0.75, 2.688], [3.26, 7.107, 7.694], [8.984, 7.536, 0.302], [1.012, 1.559, 4.589], [7.325, 6.2, 4.314], [8.247, 3.864, 3.06], [2.911, 5.215, 1.652], [7.707, 10.098, 0.451]], "N": [[5.718, 6.722, 0.848], [9.946, 5.216, 6.331], [3.859, 1.072, 6.522], [9.556, 8.053, 6.86], [2.367, 8.83, 7.576], [4.176, 0.432, 9.492], [0.698, 1.221, 2.81], [8.973, 7.001, 4.26], [0.054, 0.783, 5.906], [9.612, 3.856, 1.783]], "O": [[5.645, 1.14, 4.52], [7.274, 5.527, 2.718], [5.274, 9.193, 6.451], [4.041, 3.233, 4.506], [3.038, 5.965, 3.387], [1.637, 9.536, 0.038], [7.483, 0.398, 2.164], [10.286, 0.821, 8.595], [1.035, 3.284, 4.861], [3.566, 8.476, 4.903], [3.587, 10.143, 1.763], [5.881, 9.397, 0.819], [4.891, 5.55, 8.852], [7.006, 4.426, 7.438], [6.153, 1.726, 7.386], [0.901, 3.035, 7.459], [1.187, 2.161, 0.219], [8.025, 3.449, 9.899], [2.123, 3.858, 2.514], [5.374, 1.563, 1.474], [8.222, 8.791, 9.576], [2.398, 4.934, 5.916], [5.61, 3.028, 9.45], [6.8, 3.326, 1.991], [8.304, 2.098, 3.628], [2.48, 4.613, 10.165], [9.273, 9.556, 3.836], [5.969, 7.651, 3.72], [1.766, 6.339, 8.133], [0.15, 4.516, 9.586], [4.024, 7.847, 9.245], [10.125, 7.747, 1.781], [6.741, 6.702, 5.898], [3.279, 3.003, 8.605], [8.49, 5.891, 0.206], [2.11, 6.668, 0.907], [1.11, 7.269, 5.2], [1.831, 8.71, 2.87], [4.48, 4.454, 1.175], [7.822, 4.43, 4.745], [9.491, 0.103, 0.941], [7.281, 1.12, 9.776], [7.721, 9.844, 6.563], [6.527, 7.299, 8.397], [2.773, 0.931, 4.257], [4.455, 6.587, 6.558], [7.912, 8.198, 1.868], [0.193, 7.454, 9.631], [8.73, 2.611, 7.226]], "Si": [[9.961, 6.803, 5.627], [9.15, 4.418, 0.253], [4.084, 1.716, 4.994], [10.128, 1.708, 7.279], [9.1, 8.099, 3.03], [4.724, 0.259, 0.731], [0.995, 4.251, 6.231], [5.385, 6.979, 9.613]]}}, "run_times": ["melt and quench on the learned potential PET-MAD-S 1.6 (with VASP's single points, to correct its pressure), 6 runs (97 to 102 atoms): 3,759 to 4,085 s each on 4 vCPUs (AMD EPYC, Intel Xeon).", "r²SCAN+rVV10 relaxation in VASP, 6 runs (97 to 102 atoms): 214 to 368 s each on 16 vCPUs (AMD EPYC, Intel Xeon).", "r²SCAN response to a field in VASP, 4 runs (97 to 102 atoms): 371 to 1,030 s each on 16 vCPUs (AMD EPYC, Intel Xeon).", "r²SCAN+rVV10 force constants in VASP, 4 runs (97 to 102 atoms): 340 to 580 s each on 16 vCPUs (AMD EPYC, Intel Xeon).", "r²SCAN+rVV10 elastic constants in VASP, 6 runs (97 to 102 atoms): 626 to 794 s each on 16 vCPUs (AMD EPYC, Intel Xeon).", "HSE06 levels in VASP, 4 runs (97 to 102 atoms): 70 to 132 s each on 16 vCPUs (AMD EPYC, Intel Xeon).", "r²SCAN optical spectrum in VASP, 4 runs (97 to 102 atoms): 343 to 543 s each on 16 vCPUs (AMD EPYC, Intel Xeon)."]}